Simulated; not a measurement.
{"formula": "Ti6Au2ON", "space_group": "Fm-3m", "property": "plasma frequency and Fermi velocity", "method": {"name": "r²SCAN", "program": "The DFT code and BoltzTraP2 26.3.1", "known_error": "In our tests on 28 metals, its plasma frequencies missed the measured ones by 13% in the median and were mostly too high, most of all in the magnets Fe and FeSn, at 1.7 and 2.6 times the measured."}, "notes": ["BoltzTraP2 interpolated the bands from 328 irreducible k-points. The sums over the Fermi surface are at 300 K, without spin–orbit coupling. The plasma frequency is Drude's, unscreened. All electrons are taken to have one mean free path λ, which isn't calculated. Correlations that make electrons heavier are left out.", "These are the figures of the magnetic order that is given, and can change much with that order.", "The remaining notes are on the crystal's structure and ground state.", "r²SCAN can give a metal moments that are too large, or that the real one lacks, and can choose the wrong order."], "structure": {"cell": {"a": 8.233}, "sites": [["Ti", "24e", 0.2523, 0, 0], ["Au", "8c", 0.25, 0.25, 0.25], ["O", "4a", 0, 0, 0], ["N", "4b", 0.5, 0.5, 0.5]], "relaxed_in": "r²SCAN", "starting_structure": "a calculated one from the Alexandria database"}, "values": {"plasma_frequency_eV": 2.81, "rms_fermi_velocity_1e5_m_per_s": 3.26, "resistivity_times_mean_free_path_1e-16_ohm_m2": 23.1, "spin_polarisation_of_current_percent": -34}, "ground_state": {"method": "r²SCAN", "program": "dft", "energy_above_hull_meV_per_atom": 0, "magnetic_order": "ferromagnetic"}, "notes_on_the_results": {"notes": ["The mean plasma frequency is 1.62 eV for the majority spin and 2.30 eV for the minority spin, which add in squares. In these sums the two spins have 0.25 and 0.14 states per eV and atom, with root-mean-square velocities of 2.36 and 4.41 × 10⁵ m/s. With one relaxation time, the current's spin polarisation is 34%, in favour of the minority spin."]}, "run_times": {"this_property": ["r²SCAN single point with band energies, 7 runs (10 atoms, 864 k-points, spin-polarised): from 8 s (bands at 29 k-points) to 29 s (bands at 320 k-points) on 16 vCPUs (AMD EPYC), summing to 2.2 min.", "BoltzTraP2, band interpolation and Boltzmann transport, 4 runs (10 atoms, 14 bands): from 6 s (56 irreducible k-points) to 9 s (328 irreducible k-points) on 4 vCPUs (AMD EPYC), summing to 30 s.", "Together these used 37 vCPU-minutes."]}}